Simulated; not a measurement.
{"formula": "MgGeF6", "space_group": "R-3", "property": "elastic stiffness", "method": {"name": "r²SCAN, from the stresses under strains of about 1% with the atoms relaxed, at 0 K", "program": "dft", "known_error": "In our tests of r²SCAN on semiconductors and insulators without moments, the bulk modulus was typically 6% from the measured one (167 crystals), and the shear modulus 4%, mostly too high (57)."}, "notes": ["The constants are the independent ones, in Voigt's notation, with x along a and y in the plane of a and b.", "The first three moduli are a polycrystal's, as Hill's means of Reuss's and Voigt's bounds, and they give the sound speeds and the Debye temperature. The hydrostatic bulk modulus is a single crystal's, in the limit of zero pressure. The minimum conductivity is Cahill's estimate of what vibrations alone would carry in the same solid fully disordered, at high temperature, and isn't the crystal's.", "An elastically stable crystal can still have unstable vibrations.", "The remaining notes are on the crystal's structure and ground state.", "The gap of a halide in r²SCAN is typically 25 to 35% too narrow, by our tests."], "caution": "Some of these results are doubtful; see the notes after them.", "structure": {"cell": {"a": 5.01, "c": 13.119}, "sites": [["Mg", "3a", 0, 0, 0], ["Ge", "3b", 0, 0, 0.5], ["F", "18f", 0.0183, 0.4027, 0.2458]], "relaxed_in": "r²SCAN", "starting_structure": "a calculated one, made by putting other elements into a structure from the Materials Project or the Crystallography Open Database and relaxing it with the learned potential PET-OMat"}, "values": {"bulk_modulus_GPa": 30.6, "shear_modulus_GPa": 39.9, "young_modulus_GPa": 83.5, "poisson_ratio": 0.05, "elastically_stable": true, "elastic_constants_GPa": {"C11": 71.7, "C12": -21.0, "C13": 27.3, "C33": 112, "C44": 58.3, "C14": -25.0, "C15": -6.6}, "density_g_per_cm3": 3.68, "hydrostatic_bulk_modulus_GPa": 25.3, "bulk_modulus_bounds_GPa": [25.3, 35.8], "shear_modulus_bounds_GPa": [32.5, 47.4], "universal_anisotropy_index": 2.7, "bulk_over_shear_modulus": 0.77, "young_moduli_along_x_y_z_GPa": [48.7, 48.7, 82.6], "linear_compressibilities_along_x_y_z_per_TPa": [20.2, 20.2, -0.93], "longitudinal_sound_speed_km_per_s": 4.77, "transverse_sound_speed_km_per_s": 3.29, "mean_sound_speed_km_per_s": 3.58, "debye_temperature_K": 467, "minimum_lattice_thermal_conductivity_W_per_m_K": 1.2}, "ground_state": {"method": "r²SCAN", "program": "dft", "energy_above_hull_meV_per_atom": 0, "magnetic_order": "none"}, "notes_on_the_results": {"notes": ["The crystal is so anisotropic that its polycrystal's moduli are only a rough guide."]}, "run_times": {"this_property": ["r²SCAN relaxation in a fixed cell for the elastic constants, 4 runs (8 atoms, 6×6×6 k-mesh, 4 steps): 9 to 11 s each on 16 vCPUs (AMD EPYC), summing to 40 s.", "r²SCAN relaxation in a fixed cell for the elastic constants (8 atoms, 6×6×6 k-mesh, 2 steps): 10 s on 4 vCPUs (AMD EPYC).", "Together these used 11 vCPU-minutes."]}}